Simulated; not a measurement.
{"formula": "Sr2IrAuN", "space_group": "P4/mmm", "property": "electric field gradients and quadrupole couplings", "method": {"name": "r²SCAN", "program": "dft", "known_error": "These runs use's own PAW data, which differ from the ground state's."}, "notes": ["The gradients are for atoms at rest. Vzz is the tensor's principal value of largest size. A coupling is the size of eQVzz/h, for the isotope's tabulated quadrupole moment Q (Stone, IAEA, INDC(NDS)-0833, 2021).", "Spin–orbit coupling is left out, which can move the gradients at and beside Ir and Au. In our tests it moved some heavy elements' by next to nothing, and Bi's in Bi₂Se₃ by over half."], "caution": "Some of these results are doubtful; see the notes after them.", "structure": {"cell": {"a": 5.418, "c": 3.759}, "sites": [["Sr", "2e", 0, 0.5, 0.5], ["Ir", "1a", 0, 0, 0], ["Au", "1c", 0.5, 0.5, 0], ["N", "1b", 0, 0, 0.5]], "relaxed_in": "r²SCAN", "starting_structure": "a calculated one from the Open Quantum Materials Database"}, "values": {"sites": {"Sr": {"Vzz_1e21_V_per_m2": -9.06, "asymmetry": 0.21, "isotope": "87Sr", "quadrupole_coupling_size_MHz": 66.8, "highest_NQR_line_MHz": 11.1}, "Ir": {"Vzz_1e21_V_per_m2": -57.1, "asymmetry": 0.0, "isotope": "191Ir", "quadrupole_coupling_size_MHz": 1127, "highest_NQR_line_MHz": 564}, "Au": {"Vzz_1e21_V_per_m2": -5.9, "asymmetry": 0.0, "Vzz_axis": "along c", "isotope": "197Au", "quadrupole_coupling_size_MHz": 78.0, "highest_NQR_line_MHz": 39.0}, "N": {"Vzz_1e21_V_per_m2": -4.21, "asymmetry": 0.0, "isotope": "14N", "quadrupole_coupling_size_MHz": 2.08, "highest_NQR_line_MHz": 1.56}}}, "ground_state": {"method": "r²SCAN", "program": "dft", "energy_above_hull_meV_per_atom": 0, "magnetic_order": "none"}, "notes_on_the_results": {"notes": ["At Au, a coarser mesh of k-points changes the gradient by 14%.", "By Löwdin's projections in the DFT code, Au's d orbitals hold 9.73 electrons, and dxy + dx²−y² − (dxz + dyz)/2 − dz² is +0.01, with z along the axis of Vzz. These counts move charge from anions to cations, so they compare only between sites with like neighbours, and to about 0.03 electron. A positive imbalance makes Vzz more positive, but uneven p orbitals, which aren't counted, often outweigh it.", "The gradient at Au is less sure than the known error says. Those of linear gold(I) were 11 to 38% too small, and those of square-planar gold(III) up to 1.9 mm/s off, most of all where the measured one is near zero.", "The gradient at Ir is less sure than the known error says.", "At Sr, Ir and N, a coarser mesh of k-points may change the gradient by up to a quarter, or by 0.04 × 10²¹ V/m² where it is small."]}, "run_times": {"this_property": ["r²SCAN single point with electric field gradients (5 atoms, 3,564 k-points): 25 s on 4 vCPUs (Intel Xeon).", "r²SCAN single point with electric field gradients on a coarser k-mesh as a check (5 atoms, 1,764 k-points): 11 s on 4 vCPUs (AMD EPYC).", "r²SCAN single point (5 atoms, 784 k-points): 12 s on 4 vCPUs (AMD EPYC).", "Together these used 3.2 vCPU-minutes."]}}